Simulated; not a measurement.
{"formula": "ZnAl14Si", "space_group": "Amm2", "property": "electric field gradients and quadrupole couplings", "method": {"name": "r²SCAN", "program": "dft", "known_error": "In our tests on 74 crystals, 83 quadrupole couplings of various elements lay typically 10% from the measured ones, and within 25% four times in five, though small ones can be far off."}, "notes": ["The gradients are for atoms at rest. Vzz is the tensor's principal value of largest size. A coupling is the size of eQVzz/h, for the isotope's tabulated quadrupole moment Q (Stone, IAEA, INDC(NDS)-0833, 2021). A site's number counts its element's sites in the structure's order."], "caution": "Some of these results are doubtful; see the notes after them.", "values": {"sites": {"Zn": {"Vzz_1e21_V_per_m2": 1.43, "asymmetry": 0.55, "isotope": "67Zn", "quadrupole_coupling_size_MHz": 4.22, "highest_NQR_line_MHz": 1.2}, "Al1": {"Vzz_1e21_V_per_m2": -0.04}, "Al2": {"Vzz_1e21_V_per_m2": 0.15, "asymmetry": 0.7, "Vzz_axis": "along a", "isotope": "27Al", "quadrupole_coupling_size_MHz": 0.534, "highest_NQR_line_MHz": 0.148}, "Al3": {"Vzz_1e21_V_per_m2": 0.51, "asymmetry": 0.05, "Vzz_axis": "along its bonds to Al and Si", "isotope": "27Al", "quadrupole_coupling_size_MHz": 1.81, "highest_NQR_line_MHz": 0.542}, "Al4": {"Vzz_1e21_V_per_m2": 0.26, "asymmetry": 0.23, "Vzz_axis": "at 15° to its shortest bond (to Zn)", "isotope": "27Al", "quadrupole_coupling_size_MHz": 0.931, "highest_NQR_line_MHz": 0.276}, "Al5": {"Vzz_1e21_V_per_m2": 1.04, "asymmetry": 0.92, "Vzz_axis": "at 23° to its shortest bond (to Si)", "isotope": "27Al", "quadrupole_coupling_size_MHz": 3.69, "highest_NQR_line_MHz": 0.989}, "Al6": {"Vzz_1e21_V_per_m2": 0.2, "asymmetry": 0.11, "Vzz_axis": "along a", "isotope": "27Al", "quadrupole_coupling_size_MHz": 0.692, "highest_NQR_line_MHz": 0.207}, "Al7": {"Vzz_1e21_V_per_m2": 0.61, "asymmetry": 0.36, "Vzz_axis": "at 25° to its shortest bond (to Si)", "isotope": "27Al", "quadrupole_coupling_size_MHz": 2.18, "highest_NQR_line_MHz": 0.638}, "Si": {"Vzz_1e21_V_per_m2": 0.76, "asymmetry": 0.11}}}, "structure": {"cell": {"a": 9.201, "b": 5.632, "c": 9.725}, "sites": [["Zn", "2a", 0, 0, 0], ["Al", "2b", 0.5, 0, 0.1693], ["Al", "2b", 0.5, 0, 0.6688], ["Al", "4c", 0.2477, 0, 0.336], ["Al", "4c", 0.2492, 0, 0.8354], ["Al", "4d", 0, 0.2504, 0.7529], ["Al", "4e", 0.5, 0.2499, 0.9195], ["Al", "8f", 0.2469, 0.25, 0.0849], ["Si", "2a", 0, 0, 0.5065]], "relaxed_in": "r²SCAN", "starting_structure": "a calculated one from the Alexandria database"}, "ground_state": {"method": "r²SCAN", "program": "dft", "energy_above_hull_meV_per_atom": 62, "magnetic_order": "none"}, "notes_on_the_results": {"notes": ["At Al1, a coarser mesh of k-points changes the gradient by 42%.", "At Al2, a coarser mesh of k-points changes the gradient by 13%.", "At Al4, a coarser mesh of k-points changes the gradient by 5%.", "At Al6, a coarser mesh of k-points changes the gradient by 14%.", "By Löwdin's projections, Al3's p orbital along the axis of Vzz holds 0.66 electrons, and the two across it 0.69 each on average; Al5's p orbital along the axis of Vzz holds 0.71 electrons, and the two across it 0.72 each on average; Al7's p orbital along the axis of Vzz holds 0.69 electrons, and the two across it 0.69 each on average. These counts move charge from anions to cations, so they compare only between sites with like neighbours, and to about 0.03 electron. In our tests an imbalance of under 0.2 electron followed the gradient poorly.", "At Zn and Si, a coarser mesh of k-points may change the gradient by up to a quarter, or by 0.04 × 10²¹ V/m² where it is small.", "At Al1 the asymmetry comes out as 0.97, with Vzz along c, and 27Al's coupling and highest NQR line as 0.135 and 0.036 MHz. Only Vzz is given as a value, and it shows only that the gradient is near zero, since in a metal so small a one may be mostly the k-mesh's noise.", "Where the asymmetry is near 1, Vzz's sign and axis say little."]}, "run_times": {"this_property": ["r²SCAN single point with electric field gradients, 2 runs (16 atoms): 9 s (360 k-points) and 13 s (864 k-points) on 16 vCPUs (AMD EPYC).", "r²SCAN single point (16 atoms, 1,008 k-points): 25 s on 16 vCPUs (AMD EPYC).", "Together these used 13 vCPU-minutes."]}}